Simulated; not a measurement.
{"formula": "YCo3B2", "space_group": "P6/mmm", "property": "a calculation that gave no result", "of": "relaxed structure and ground state", "method": {"name": "PBE0", "program": "dft", "in_general": "The crystal is relaxed with density functional theory in a plane-wave PAW code, using PBE0, a hybrid functional with a quarter of exact exchange, with spin. DFT starts from a learned potential's guess (PET-MAD or PET-OMat) where that lies near the starting structure, and from the starting structure too where the guess goes far. A few collinear magnetic orders are tried wherever a moment survives, and the relaxation keeps the starting symmetry unless such an order lowers it. All this is at 0 K, for perfectly ordered crystals, without zero-point energy, spin–orbit coupling, a Hubbard U or long-range dispersion forces. Here r²SCAN relaxes each crystal first and searches its magnetic orders. PBE0 then relaxes it again on a coarser k-mesh, and its energy is corrected to the usual mesh by the change that r²SCAN shows between the two. In HSE06, where we tested it, that leaves an error of about 2 meV per atom in an insulator, and up to 20 in a metal. Where both functionals give a crystal no moments and a gap of over 0.15 eV, and r²SCAN shows that the coarser mesh displaces its structure, that is corrected in the same way."}, "notes": ["Its times may leave out other runs that it had begun."], "structure": {"relaxed_in": null, "starting_structure": "a measured one from the Crystallography Open Database", "before_relaxation": {"space_group": "P6/mmm", "cell": {"a": 5.051, "c": 3.035}, "sites": [["Y", "1a", 0, 0, 0], ["Co", "3g", 0.5, 0, 0.5], ["B", "2c", "1/3", "2/3", 0]]}}, "notes_on_the_results": {"notes": ["The electrons did not reach self-consistency."]}, "run_times": {"this_calculation": ["r²SCAN single point, 9 runs: from 4 s (6 atoms, 588 k-points, light settings) to 30 s (12 atoms, 288 k-points, spin-polarised, light settings) on 4 vCPUs (AMD EPYC), summing to 2.0 min.", "r²SCAN single point (12 atoms, 850 k-points, spin-polarised): 13 s on 16 vCPUs (AMD EPYC).", "r²SCAN relaxation, 2 runs (spin-polarised): 18 s (6 atoms, 768 k-points, 6 steps) and 5.7 min (12 atoms, 850 k-points, 5 steps) on 4 vCPUs.", "r²SCAN single point, 4 runs (12 atoms, spin-polarised, light settings): from 19 s (294 k-points) to 73 s (288 k-points) on 4 vCPUs (AMD EPYC), summing to 3.2 min.", "PBE0 single point, with its SCF unconverged (12 atoms, 162 k-points, spin-polarised): 2.0 min on 16 vCPUs (AMD EPYC).", "PBE0 single point, 6 runs (spin-polarised): from 75 s (6 atoms, 324 k-points) to 17 min (12 atoms, 162 k-points) on 16 vCPUs (AMD EPYC), summing to 36 min.", "PBE0 relaxation, with its SCF unconverged, 2 runs (12 atoms, 162 k-points, spin-polarised): 75 s to 3.3 min each on 16 vCPUs (AMD EPYC).", "Together these used 12 vCPU-hours."]}}